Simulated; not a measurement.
{"formula": "AgMoF6", "space_group": "P-1", "property": "Bader charges", "method": {"name": "r²SCAN+U (U = 2.7 eV on Mo), with Bader's analysis of the density", "program": "our DFT code", "known_error": "In our tests on over 100 crystals, our DFT code's and VASP's mean charges of an element differed by 0.01 e in the median, and by about 0.3 e at most, in perchlorates, where our DFT code's match a calculation with all the electrons."}, "notes": ["A Bader charge is not an oxidation state: in a salt it's usually smaller, and in an alloy it also counts how the atoms share the space.", "Our own script averages the atoms' charges, and gives any maximum of the density on a bond between two like atoms of a non-metal or metalloid to those atoms.", "The remaining notes are on the crystal's structure and ground state.", "The gap in r²SCAN+U may be too narrow, but a U on Mo or W can also open a gap in a crystal that is really a metal.", "r²SCAN+U can choose the wrong magnetic order, or give one to a crystal that really has none.", "A U can give moments to a compound with one d electron that really has none, as it does the metal SrVO₃, and VO₂, whose ions really pair."], "caution": "The crystal's structure or ground state is in some doubt; see the notes after the results.", "structure": {"cell": {"a": 5.108, "b": 5.257, "c": 6.091, "alpha": 116.05, "beta": 90.23, "gamma": 118.69}, "sites": [["Ag", "1a", 0, 0, 0], ["Mo", "1f", 0.5, 0, 0.5], ["F", "2i", 0.122, 0.8403, 0.2884], ["F", "2i", 0.287, 0.8503, 0.7178], ["F", "2i", 0.4366, 0.5746, 0.2909]], "relaxed_in": "r²SCAN+U (U = 2.7 eV on Mo)", "starting_structure": "a guess, made by putting other elements into another crystal's structure, and relaxing or resizing it with learned potentials"}, "values": {"mean_charges_e": {"Ag": 0.89, "Mo": 2.98, "F": -0.65}, "mean_basin_volumes_Å3": {"Ag": 19.9, "Mo": 9.0, "F": 15.6}}, "ground_state": {"method": "r²SCAN+U", "program": "our DFT code", "energy_above_hull_meV_per_atom": 0, "magnetic_order": "ferromagnetic", "kind_of_order_is_decided_in_this_method": false}, "notes_on_the_results": {"notes": ["The remaining notes are on the crystal's structure and ground state.", "The magnetic order is undecided, since the lowest states are too close to rank with confidence.", "The gap depends on the order: in r²SCAN+U and on the same k-points, another state, with opposed spins and no net moment, has a gap that is 0.24 eV wider."]}, "run_times": {"this_property": ["Our DFT code, r²SCAN+U single point with Bader charges (8 atoms, 288 k-points, spin-polarised): 22 s on 16 vCPUs (AMD EPYC)."]}}